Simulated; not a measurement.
{"formula": "RbNaAl2Cl8", "space_group": "R-3", "property": "Bader charges", "method": {"name": "r²SCAN+rVV10, with Bader's analysis of the density", "program": "our DFT code", "known_error": "In our tests on over 100 crystals, our DFT code's and VASP's mean charges of an element differed by 0.01 e in the median, and by about 0.3 e at most, in perchlorates, where our DFT code's match a calculation with all the electrons."}, "notes": ["A Bader charge is not an oxidation state: in a salt it's usually smaller, and in an alloy it also counts how the atoms share the space.", "Our own script averages the atoms' charges, and gives any maximum of the density on a bond between two like atoms of a non-metal or metalloid to those atoms.", "The remaining notes are on the crystal's structure and ground state.", "The gap of a halide in r²SCAN+rVV10 is typically 25 to 35% too narrow, by our tests."], "values": {"mean_charges_e": {"Rb": 0.89, "Na": 0.89, "Al": 2.46, "Cl": -0.84}, "mean_basin_volumes_Å3": {"Rb": 28.9, "Na": 9.4, "Al": 4.5, "Cl": 33.7}}, "structure": {"cell": {"a": 6.362, "c": 27.141}, "sites": [["Rb", "3a", 0, 0, 0], ["Na", "3b", 0, 0, 0.5], ["Al", "6c", 0, 0, 0.2516], ["Cl", "6c", 0, 0, 0.3305], ["Cl", "18f", 0.0023, 0.3573, 0.4397]], "relaxed_in": "r²SCAN+rVV10", "starting_structure": "a calculated one from the Alexandria database"}, "ground_state": {"method": "r²SCAN+rVV10", "program": "our DFT code", "energy_above_hull_meV_per_atom": 0, "magnetic_order": "none"}, "run_times": {"this_property": ["Our DFT code, r²SCAN+rVV10 single point with Bader charges (12 atoms, 196 k-points): 9 s on 16 vCPUs (Intel Xeon)."]}}